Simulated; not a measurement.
{"formula": "AgVO2(IO3)2", "space_group": "Pccn", "property": "relaxed structure and ground state", "method": {"name": "r²SCAN+rVV10", "program": "dft", "spin_orbit_shift_from": {"band gap": "r²SCAN+rVV10+SOC", "formation energy": "r²SCAN+rVV10+SOC"}, "in_general": "The crystal is relaxed with density functional theory in a plane-wave PAW code, using r²SCAN+rVV10, with spin. That is r²SCAN, a meta-GGA functional, with the nonlocal rVV10 term for dispersion forces. DFT starts from a learned potential's guess (PET-MAD or PET-OMat) where that lies near the starting structure, and from the starting structure too where the guess goes far. A few collinear magnetic orders are tried wherever a moment survives, and the relaxation keeps the starting symmetry unless such an order lowers it. All this is at 0 K, for perfectly ordered crystals, without zero-point energy, spin–orbit coupling or a Hubbard U."}, "values": {"volume_Å3_per_atom": 13.42, "density_g_per_cm3": 5.58, "formation_energy_eV_per_atom": -0.971, "cohesive_energy_eV_per_atom": 3.79, "band_gap_eV": 1.46, "least_direct_gap_eV": 1.46, "formation_energy_with_spin_orbit_eV_per_atom": -0.959, "band_gap_with_spin_orbit_eV": 1.4, "magnetic_order": "none"}, "structure": {"cell": {"a": 10.666, "b": 17.153, "c": 14.08}, "sites": [["Ag", "8e", 0.2428, 0.1354, 0.2377], ["Ag", "8e", 0.2466, 0.1315, 0.0172], ["V", "8e", 0.2346, 0.6048, 0.237], ["V", "8e", 0.2385, 0.6102, 0.9933], ["I", "8e", -0.0002, 0.5093, 0.3769], ["I", "8e", 0.0063, 0.2166, 0.6232], ["I", "8e", 0.0153, 0.7099, 0.6244], ["I", "8e", 0.0412, 0.0238, 0.376], ["O", "8e", 0.0636, 0.1163, 0.6214], ["O", "8e", 0.0705, 0.1047, 0.122], ["O", "8e", 0.1044, 0.1356, 0.8801], ["O", "8e", 0.1092, 0.1199, 0.38], ["O", "8e", 0.1054, 0.2451, 0.7247], ["O", "8e", 0.106, 0.6623, 0.7227], ["O", "8e", 0.1067, 0.2501, 0.0261], ["O", "8e", 0.1123, 0.5253, 0.2761], ["O", "8e", 0.1169, 0.5195, 0.4728], ["O", "8e", 0.1195, 0.6717, 0.5291], ["O", "8e", 0.1238, 0.6674, 0.023], ["O", "8e", 0.134, 0.5148, 0.978], ["O", "8e", 0.1369, 0.5083, 0.7759], ["O", "8e", 0.1396, 0.6759, 0.2217], ["O", "8e", 0.2429, 0.6264, 0.8747], ["O", "8e", 0.2493, 0.5648, 0.1259]], "relaxed_in": "r²SCAN+rVV10", "starting_structure": "a measured one from the Crystallography Open Database", "before_relaxation": {"space_group": "Pccn", "cell": {"a": 10.709, "b": 17.599, "c": 14.286}, "sites": [["Ag", "8e", 0.2408, 0.135, 0.2419], ["Ag", "8e", 0.2472, 0.1305, 0.0127], ["V", "8e", 0.2363, 0.605, 0.2347], ["V", "8e", 0.2375, 0.6113, 0.9906], ["I", "8e", 0.0036, 0.5125, 0.3763], ["I", "8e", 0.014, 0.217, 0.6242], ["I", "8e", 0.0176, 0.7065, 0.6231], ["I", "8e", 0.0403, 0.0181, 0.3755], ["O", "8e", 0.0689, 0.1196, 0.6229], ["O", "8e", 0.0716, 0.1034, 0.1226], ["O", "8e", 0.1015, 0.1341, 0.8796], ["O", "8e", 0.1036, 0.1126, 0.3793], ["O", "8e", 0.107, 0.2466, 0.7253], ["O", "8e", 0.1085, 0.6657, 0.7213], ["O", "8e", 0.1101, 0.2498, 0.0274], ["O", "8e", 0.112, 0.5272, 0.2759], ["O", "8e", 0.1161, 0.5231, 0.4722], ["O", "8e", 0.1189, 0.6729, 0.5283], ["O", "8e", 0.1263, 0.6679, 0.024], ["O", "8e", 0.1288, 0.5194, 0.9771], ["O", "8e", 0.1345, 0.5142, 0.778], ["O", "8e", 0.1404, 0.674, 0.2209], ["O", "8e", 0.242, 0.6294, 0.8755], ["O", "8e", 0.2495, 0.5663, 0.1263]]}}, "measured": ["The calculation began from the structure of COD 7024505 (Sun et al., Dalton transactions (Cambridge, England : 2003), 2010, doi:10.1039/b917907k)."], "notes_on_the_results": {"notes": ["Relaxed AgVO₂(IO₃)₂: space group Pccn, 192 atoms in the primitive cell, 13.42 Å³ per atom, 5.58 g/cm³", "Neighbours: Ag1 has 7 O at 2.47 to 2.77 Å and 1 Ag at 3.10 Å [1 more O at 3.21 Å]. Ag2 has 8 O at 2.43 to 3.00 Å and 1 Ag at 3.10 Å. V1 and V2 have 6 O (2 at 1.60 to 1.71 and 4 at 1.91 to 2.22 Å, the nearest two 100 to 104° apart) [VO₆ octahedron, uneven bonds, angles 78 to 104°]. I1, I2, I3 and I4 have 3 O at 1.80 to 1.88 Å [IO₃ trigonal pyramid]. O1, O2, O3, O4, O5 and O7 have 1 I at 1.80 to 1.84 Å and 2 Ag at 2.43 to 2.66 Å. O6, O8 and O10 have 1 I at 1.86 to 1.88 Å and 1 V at 1.91 to 1.97 Å (I–O–V 137 to 149°). O9, O12 and O13 have 1 I at 1.83 to 1.86 Å, 1 V at 1.99 to 2.22 Å (I–O–V 129 to 140°) and 1 Ag at 2.77 to 3.00 Å. O11 and O14 have 1 V at 1.60 to 1.62 Å. O15 has 2 V at 1.69 and 1.99 Å (159° apart). O16 has 2 V at 1.71 and 2.03 Å (133° apart). The shortest V–V distance is 3.43 Å.", "DFT ends in this structure both from the starting structure and from a learned potential's guess.", "Formation energy: −0.971 eV per atom, from fcc Ag (space group Fm-3m), bcc V (space group Im-3m), solid I₂ (space group Cmce) and O₂ molecules.", "Magnetism: no moments survive from a start with parallel spins.", "Band gap (r²SCAN+rVV10): 1.46 eV, direct, at Γ.", "Band gap in r²SCAN+rVV10, with spin–orbit coupling: 1.40 eV, against 1.46 eV without it. With it the gap is direct, or nearly so.", "In r²SCAN+rVV10 the coupling raises the formation energy by 0.012 eV per atom, to −0.959."]}, "run_times": {"this_calculation": ["The learned potential PET-OMat, first guess at the structure, which DFT may not use (192 atoms): 44 s on 4 vCPUs (AMD EPYC).", "r²SCAN+rVV10 single point, 4 runs (192 atoms): from 62 s (4 k-points) to 4.4 min (24 k-points) on 16 vCPUs, summing to 11 min.", "r²SCAN+rVV10 relaxation, 3 runs (192 atoms, 4 k-points): from 3.1 min (2 steps) to 4.6 min (9 steps) on 16 vCPUs (Intel Xeon), summing to 12 min.", "r²SCAN+rVV10 single point with band energies, 2 runs (192 atoms, 4 k-points): 2.3 min (bands at 5 k-points) and 4.2 min (bands at 20 k-points) on 16 vCPUs.", "r²SCAN+rVV10+SOC single point with band energies (192 atoms, 4 k-points, bands at 9 k-points): 21 min on 16 vCPUs (AMD EPYC).", "Together these used 13 vCPU-hours."]}}